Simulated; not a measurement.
{"defect": "interstitial H", "place": "2.8 Å into the amorphous SiO₂ from interface 3, the second interface of SiO₂ with HfO₂", "stack": "HfO₂/SiO₂ on Si(001)", "series": ["interstitial H in a stack of HfO₂/SiO₂ on Si(001), by its depth at interface 3, the second interface of SiO₂ with HfO₂"], "model": "The clean cell has 289 atoms and is 10.9 × 10.9 Å in the plane. It repeats 16 Å of Si, 6 Å of amorphous SiO₂, 10 Å of amorphous HfO₂ and 6 Å of amorphous SiO₂, with no vacuum. The cell is a periodic stack of 16 Å of Si(001), at its own r²SCAN lattice in the plane, and 10 Å of amorphous HfO₂, of about 9.5 g/cm³, with 6 Å of amorphous SiO₂ between them on each side. The channel's two faces have 24 Si–O and 4 Si–H bonds, and 2 Si–Si between their own atoms. The film has just enough oxygen to close every shell. The learned potentials NEP89 and PET-MAD melted the film and cooled it over about 160 ps, with restraints that kept the faces' chosen bonds, the layers and a small dipole, and kept it from crystallising. It was chosen from several such quenches for a clean gap and a weak field in the channel, in r²SCAN. r²SCAN made and undid 24 defects in it, to let it settle, and relaxed its atoms and its period. A real interface has many local structures, and this is only one model.", "method": "Plane-wave PAW DFT in our DFT code, with waves that fade out about a cutoff of 510 eV and end at 561, the one k-point (¼, ¼, ¼) and 0.01 eV of Gaussian smearing. The meta-GGA r²SCAN and the screened hybrid HSE06 each relaxed all the atoms, at a fixed lattice. The learned potential PET-MAD, which knows no charge, relaxed 70 starts near this site and proposed 32 forms. Rough neutral single points, and then the relaxed states' orbitals, suggested which charges could be stable with the Fermi level between about -1.6 and 2.7 eV on HSE06's scale below. No charge past ±4 was tried, nor past ±2 in a cell that differs from the clean one only by an O atom or an added H. r²SCAN relaxed the likeliest forms, and some that were built by rule, with the charge +1, 0 or −1. In each charge that it held, it also relaxed any new form among the lowest two that another learned potential found from those forms and 32 or more distortions. That search had two rounds, whose starts and forms are counted together, repeats included. The second had more and other distortions, and handed up to twice as many forms to r²SCAN. HSE06 relaxed the lowest of them and further starts, with the charge +1 or −1. Each charge's lowest state was then solved again, in every functional, with a free spin and a search for lower electronic states. A charge counts only if it stays at the defect. Its periodic images are removed by this study's own solution of Komsa and Pasquarello's model, with a Gaussian charge and a fitted dipole between layers of calculated permittivity, lined up at the far atoms. As a check, HSE06 relaxed each state again in a cell of twice the area, without that search. A layer's band edges are calculated apart, in the same functional on a k-mesh, and lined up by the potential at its inner atoms. They are the bulk material's, and lack a thin layer's confinement, though a monolayer's are those of the lone sheet. A crystal's have r²SCAN's shift from spin–orbit coupling, which nothing else has, and a glass's lie in the tails of its bands. No energy has vibrations or temperature.", "known_errors": "Against 10 measured levels of dangling bonds at Si and SiC under SiO₂, HSE06 was 0.58 eV off on average (28% of the gap). That failed our check, as it did no better between like cases than predicting no change. On Si its +1/0 levels were on average 0.31 eV too low (28%), and its 0/−1 levels 0.13 eV too high (12%). On SiC those of a C adatom over a second-layer C, which may not be the measured centre, were 2.01 eV too high (62%). Against 46 measured levels of main-group defects in bulk crystals, placed in the middle of such stacks' channels, HSE06 gave a value for 43, and was 0.13 eV off on average (7% of the gap). That missed our marks, but beat predicting no change between like cases. Against 24 measured levels of transition metals placed likewise, HSE06 was 0.18 eV off on average (13% of the gap). That passed our check. Against 9 measured levels in insulators, which are less surely assigned, HSE06 gave a value for 7, and was 0.54 eV off on average (8% of the insulator's calculated gap), mostly too low. That missed our marks, but beat predicting no change between like cases. Against 36 measured valence offsets at insulators, HSE06 was 0.73 eV off on average (36% of their size), mostly too low. That missed our marks, but beat predicting no change between like cases. HSE06's isotropic hyperfine couplings were a median of 22% from 9 measured ones. That missed our marks, but beat predicting no change between like cases. This stack's HSE06 barrier for holes from Si into amorphous SiO₂, as a mean over its interfaces, is 0.61 eV (14%) under the median of 4 laboratories' measurements. This stack's HSE06 barrier for holes from amorphous HfO₂ into amorphous SiO₂, as a mean over its interfaces, is 0.54 eV (53%) under the median of 2 laboratories' measurements. This stack's HSE06 barrier for electrons from the valence edge of Si into amorphous SiO₂, as a mean over its interfaces, is 0.63 eV (15%) under the median of 2 laboratories' measurements. A 4×4 k-mesh moved r²SCAN's formation energies of seven defects by up to 0.03 eV (about 1%) in a stack on Si that is 12 Å wide, and a Si vacancy's by 0.18 eV (about 5%) in one of 11 Å. The search for forms had one round unless the method says two, and it can miss a lower one, above all in a glass. After one round, a harder search put some charge over 0.1 eV lower in r²SCAN in 18 of 70 random defects, by 0.55 eV on average (19% of those formation energies) and up to 1.3. After two, a third round did so in 8 of 50 others, by 0.47 eV on average (23% of those formation energies) and up to 1.0. A state with fewer than two unpaired electrons had our DFT code's light search for lower electronic states, and its standard one lowered none of 180 such states. In 139 defects, VASP's r²SCAN levels on the same structures differed by 0.02 eV on average (0.8% of the first layer's HSE06 gap).", "notes": ["In HSE06 these atoms have left their sites in the clean stack, by up to 1.7 Å: in charge −1, O276. The energies and levels of such a charge include that rearrangement.", "In HSE06's charge −1 the defect's rebonding has left Si16 short of a bond, about 5 Å away and 1.7 Å into the Si from interface 4, the lower (001) face of Si under SiO₂. A carrier on such an atom counts as staying at the defect, but the place given and the model of the images don't follow it there. ", "The defect may have further levels in its own layer's wider gap, since a charge whose orbital lies in the bands of Si can't be kept on it here."], "conventions": "Edges, levels and orbitals count from each functional's own valence edge of Si, where that layer comes nearest to the defect. A formation energy has the Fermi level there, and exchanges atoms with H₂ molecules. Atoms keep their numbers in the clean stack. The near atoms' places count from the defect's centre, with z across the layers. Each is at its periodic image nearest that, so a bond may cross the cell's edge. An IAO charge is an atom's charge in our DFT code's intrinsic atomic orbitals. A distortion includes any shift of whole layers against each other, which so small a cell can exaggerate.", "band_edges_eV": {"HSE06": {"Si": {"valence": 0.0, "conduction": 1.13}, "amorphous HfO₂": {"valence": -3.22, "conduction": 2.34}, "amorphous SiO₂": {"valence": -3.82, "conduction": 3.66}}, "HISS": {"Si": {"valence": 0.0, "conduction": 1.41}, "amorphous HfO₂": {"valence": -3.63, "conduction": 2.73}, "amorphous SiO₂": {"valence": -4.34, "conduction": 4.21}}, "TASK": {"Si": {"valence": 0.0, "conduction": 1.0}, "amorphous HfO₂": {"valence": -2.97, "conduction": 2.35}, "amorphous SiO₂": {"valence": -3.6, "conduction": 4.9}}, "r²SCAN": {"Si": {"valence": 0.0, "conduction": 0.76}, "amorphous HfO₂": {"valence": -2.72, "conduction": 1.73}, "amorphous SiO₂": {"valence": -3.23, "conduction": 3.13}}, "G₀W₀ from HSE06, in the bulk crystal, on HSE06's scale, with no like correction to the defect's levels": {"known_error": "G₀W₀'s edges aren't shown to be better than the hybrids'. It has no vertex terms or vibrations, its gap of Si is 1.41 eV, or 26% over the 1.12 measured at room temperature, and a start from r²SCAN made seven crystals' gaps 6 to 15% narrower.", "Si": {"valence": -0.55, "conduction": 0.86}}}, "lowest held charges as the Fermi level rises through the gap of Si": {"HSE06": ["+1", "−1"], "HISS": ["+1", "−1"], "TASK": ["+1", "−1"], "r²SCAN": ["+1", "−1"]}, "charge_transition_levels": [{"charges": "+1/−1", "eV": {"HSE06": 0.67, "HISS": 0.92, "TASK": 0.29, "r²SCAN": 0.36}, "against Si": {"in the gap": ["HSE06", "HISS", "TASK", "r²SCAN"]}, "in_HSE06": {"both_charges_can_be_the_lowest": true, "mass_weighted_distortion_angstrom_root_u": 21.0, "that without the shift of the whole Si against the rest": 15.4, "note": "The two charges differ in their bonds, so the distortion and any relaxation energy include that rebonding, which may have a barrier.", "from the edges of Si, eV": {"over_valence": 0.67, "under_conduction": 0.46}, "from the edges of amorphous HfO₂, eV": {"over_valence": 3.88, "under_conduction": 1.67}, "from the edges of amorphous SiO₂, eV": {"over_valence": 4.48, "under_conduction": 2.99}, "eV in a cell of twice the area": 0.7}}], "charge_states": [{"charge": "+1", "formation_energy_eV": {"HSE06": -0.1, "HISS": -0.28, "r²SCAN": 0.24}, "in_HSE06": {"net_spin_moment_mu_B": 0, "atoms": [{"atom": "H290", "bonds_angstrom": {"O157": 0.976}, "iao_charge": 0.4}], "new_bonds_angstrom": {"O157–H290": 0.98}, "largest_move_of_a_host_atom_angstrom": {"within 5 Å": 0.18, "beyond": 0.06}, "included_correction_for_periodic_images_eV": 0.0, "near_atoms_angstrom": {"H290": [0.0, 0.0, 0.0], "O157": [-0.35, 0.79, -0.44], "O194": [0.54, -1.71, 0.38], "Si203": [-0.41, 2.17, 0.55], "O113": [-0.02, 1.54, 1.98], "Si243": [-0.94, -2.46, 0.53], "O276": [-2.26, -1.51, 0.16], "Si228": [2.23, -1.59, 0.45], "Hf278": [-0.34, 0.85, -2.64], "O209": [2.54, -1.06, -1.08], "O235": [0.64, -0.97, -2.88], "O112": [2.55, -0.59, 1.68], "O145": [1.83, 1.56, -2.0], "O155": [0.57, 3.25, -0.13], "O180": [-1.94, 2.59, 0.69], "Si181": [1.95, -1.77, -2.43], "O186": [-2.47, 1.42, -2.32]}}, "change of HSE06's formation energy in a cell of twice the area, eV": 0.01, "higher_forms_without_the_electronic_search": {"r²SCAN": [{"eV_higher": 0.05, "net_spin_moment_mu_B": 0, "new_bonds_angstrom": {"O157–H290": 0.98}}, {"eV_higher": 0.37, "net_spin_moment_mu_B": 0, "new_bonds_angstrom": {"O180–H290": 1.0}}, {"eV_higher": 0.56, "net_spin_moment_mu_B": 0, "new_bonds_angstrom": {"O186–H290": 0.98}, "broken_bonds_angstrom": {"O186–Hf278": 3.06}}]}}, {"charge": "−1", "formation_energy_eV": {"HSE06": 1.24, "HISS": 1.56, "r²SCAN": 0.97}, "in_HSE06": {"net_spin_moment_mu_B": 0, "atoms": [{"atom": "H290", "bonds_angstrom": {"Si131": 1.451}, "iao_charge": -0.14}, {"atom": "Si6", "bonds_angstrom": {"H116": 1.479, "O276": 1.723, "Si9": 2.359, "Si5": 2.468}, "bond_angles_degrees": [94.9, 100.3, 102.4, 112.6, 114.1, 131.0], "iao_charge": 0.54, "iao_charge_in_the_clean_stack": 0.07}, {"atom": "Si16", "bonds_angstrom": {"Si21": 2.32, "Si7": 2.349, "Si24": 2.38}, "bond_angles_degrees": [92.5, 104.4, 105.9], "iao_charge": -0.32, "iao_charge_in_the_clean_stack": -0.11}, {"atom": "Si131", "bonds_angstrom": {"H290": 1.451, "O213": 1.586, "O161": 1.597, "O258": 1.694}, "bond_angles_degrees": [103.2, 104.7, 109.2, 110.3, 113.2, 115.5], "iao_charge": 1.55, "iao_charge_in_the_clean_stack": 1.83}, {"atom": "O276", "bonds_angstrom": {"Si243": 1.594, "Si6": 1.723}, "bond_angles_degrees": [149.9], "iao_charge": -0.93, "iao_charge_in_the_clean_stack": -0.89}], "new_bonds_angstrom": {"Si6–O276": 1.72, "Si131–H290": 1.45}, "broken_bonds_angstrom": {"Si6–Si16": 2.93, "Si131–O276": 3.42}, "largest_move_of_a_host_atom_angstrom": {"within 5 Å": 1.65, "beyond": 0.71}, "included_correction_for_periodic_images_eV": -0.08, "near_atoms_angstrom": {"O157": [-0.65, 0.84, -0.51], "O194": [0.64, -2.06, 0.6], "Si203": [-0.63, 2.1, 0.5], "O113": [-0.08, 1.6, 1.93], "Hf278": [-0.6, 0.84, -2.46], "O209": [2.39, -1.14, -1.03], "Si228": [2.21, -1.72, 0.5], "O235": [0.4, -0.97, -2.8], "O145": [1.63, 1.61, -1.98], "H290": [-2.92, -1.18, -0.22], "Si243": [-0.63, -3.01, 0.98], "O112": [2.66, -0.7, 1.69], "O155": [0.29, 3.29, -0.17], "O276": [-1.95, -2.31, 1.53], "Si181": [1.74, -1.75, -2.39], "O180": [-2.16, 2.56, 0.77], "H116": [-3.12, -0.35, 2.16], "O186": [-2.76, 1.49, -2.37], "Si6": [-2.84, -1.64, 2.84], "Si131": [-4.29, -0.74, -0.41], "O213": [-4.55, 0.73, 0.1], "O258": [-4.42, -0.64, -2.1], "Si9": [-1.41, -2.15, 4.64], "O161": [-5.41, -1.71, 0.18], "Si16": [-3.98, 0.38, 4.64], "Si5": [-4.86, -2.95, 3.39], "Si7": [-5.24, 2.05, 3.58], "Si24": [-2.76, 1.97, 5.93], "Si21": [5.41, -0.62, 6.11]}}, "change of HSE06's formation energy in a cell of twice the area, eV": 0.07, "higher_forms_without_the_electronic_search": {"r²SCAN": [{"eV_higher": 0.38, "net_spin_moment_mu_B": 0, "new_bonds_angstrom": {"Si131–H290": 1.45}, "broken_bonds_angstrom": {"Si131–O258": 2.68}}, {"eV_higher": 1.02, "net_spin_moment_mu_B": 0, "new_bonds_angstrom": {"Si222–H290": 1.5}}, {"eV_higher": 1.15, "net_spin_moment_mu_B": 0, "new_bonds_angstrom": {"O191–Hf206": 2.77, "Hf278–H290": 1.84}, "broken_bonds_angstrom": {"O191–Hf278": 3.06}}, {"eV_higher": 1.37, "net_spin_moment_mu_B": 0, "new_bonds_angstrom": {"Si257–H290": 1.52}}, {"eV_higher": 1.82, "net_spin_moment_mu_B": 0, "new_bonds_angstrom": {"Hf170–H290": 1.91, "Si203–H290": 1.67}}]}}], "charges_tried_and_not_held": {"r²SCAN": {"0": "an electron lay in the stack's own empty states, wholly or in part"}}, "agreement_of_the_functionals": {"formation_energies_of_one_sign": "1 of 2"}, "run_times": ["r²SCAN relaxation in our DFT code, 25 runs (289 to 290 atoms): 156 to 1,944 s each on 16 vCPUs (AMD EPYC, AMD EPYC 9755, Intel Xeon, Intel Xeon 6975P-C).", "search of the defect's forms with the learned potential PET-MAD, 2 runs (290 atoms): 511 to 781 s each on 16 vCPUs (AMD EPYC).", "r²SCAN single point with a search for lower states in our DFT code, 4 runs (289 to 290 atoms): 184 to 564 s each on 32 vCPUs (AMD EPYC, AMD EPYC 9755, Intel Xeon).", "r²SCAN rough single points on the proposed forms in our DFT code, 5 runs (290 atoms): 154 to 953 s each on 16 vCPUs (AMD EPYC, AMD EPYC 9755, Intel Xeon).", "relaxations with a learned potential, and not DFT, 4 runs (290 atoms): 9 to 15 s each on one shared H100.", "HSE06 relaxation in our DFT code, 3 runs (289 to 290 atoms): 401 to 628 s each on 32 vCPUs (AMD EPYC).", "HSE06 single point with a search for lower states in our DFT code, 3 runs (289 to 290 atoms): 73 to 76 s each on one H100.", "HISS single point with a search for lower states in our DFT code, 2 runs (290 atoms): 94 to 95 s each on one H100.", "HISS single point with a search for lower states in our DFT code (289 atoms): 100 s on one H200.", "TASK single point with a search for lower states in our DFT code, 3 runs (289 to 290 atoms): 215 to 432 s each on 32 vCPUs (AMD EPYC, Intel Xeon).", "HSE06 relaxation in our DFT code (578 atoms): 81 s on one H200.", "HSE06 relaxation in our DFT code, 2 runs (579 atoms): 70 to 100 s each on one H100."]}